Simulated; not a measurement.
{"formula": "MnSi4P4", "space_group": "P1", "property": "magnetic moments under pressure", "method": {"name": "r²SCAN, from cells of slightly less and more volume with the shape and atoms relaxed, at 0 K", "program": "dft", "known_error": "In our tests of r²SCAN on three strongly magnetic metals, the net moment's fall with pressure was within 12% of the measured one in two of them, but three times too small in YFe₂, and in 29 crystals whose d ln m/d ln V was 1 or more, another meta-GGA found no magnetic order in half, and typically differed by a factor of two in the rest."}, "notes": ["The remaining notes are on the crystal's structure and ground state.", "r²SCAN can give a metal moments that are too large, or that the real one lacks, and can choose the wrong order."], "structure": {"cell": {"a": 4.923, "b": 5.604, "c": 6.11, "alpha": 85.63, "beta": 68.17, "gamma": 70.49}, "sites": [["Mn", "1a", 0, 0, 0], ["Si", "1a", 0.2377, 0.3352, 0.4303], ["Si", "1a", 0.3497, 0.593, 0.8815], ["Si", "1a", 0.6796, 0.7691, 0.2158], ["Si", "1a", 0.8438, 0.966, 0.6919], ["P", "1a", 0.1593, 0.0081, 0.3102], ["P", "1a", 0.3332, 0.2175, 0.7633], ["P", "1a", 0.6282, 0.3987, 0.1169], ["P", "1a", 0.7643, 0.6363, 0.561]], "relaxed_in": "r²SCAN", "starting_structure": "a calculated one from the Alexandria database"}, "values": {"log_moment_slope_with_log_volume": 1.49, "hydrostatic_bulk_modulus_GPa": 112}, "ground_state": {"method": "r²SCAN", "program": "dft", "energy_above_hull_meV_per_atom": 33, "magnetic_order": "ferromagnetic"}, "notes_on_the_results": {"notes": ["With 2% less and more volume (steps of 0.02 in ln V), and the shape and atoms relaxed, in the same magnetic order, the pressure changes by +2.34 and −2.14 GPa, which is a bulk modulus of 112 GPa. Each 1% of volume changes a by 0.33%, b by 0.34% and c by 0.33%, and the angles too.", "The integral of the spin density's size, which is 0.22 μB per atom, changes by −2.95% when squeezed and by +3.00% when stretched, so d ln m/d ln V is 1.49. The net moment doesn't change."]}, "run_times": {"this_property": ["r²SCAN relaxation in a fixed cell, 9 runs (9 atoms, 640 k-points, spin-polarised): from 72 s (2 steps) to 2.1 min (4 steps) on 16 vCPUs (AMD EPYC), summing to 15 min."]}}